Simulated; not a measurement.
{"formula": "MgAl", "space_group": "P4/mmm", "property": "plasma frequency and Fermi velocity", "method": {"name": "r²SCAN", "program": "Our DFT code and BoltzTraP2 26.3.1", "known_error": "In our tests on 28 metals, its plasma frequencies missed the measured ones by 13% in the median and were mostly too high, most of all in the magnets Fe and FeSn, at 1.7 and 2.6 times the measured."}, "notes": ["BoltzTraP2 interpolated the bands from 468 irreducible k-points. The sums over the Fermi surface are at 300 K, without spin–orbit coupling. The plasma frequency is Drude's, unscreened. All electrons are taken to have one mean free path λ, which isn't calculated. Correlations that make electrons heavier are left out."], "caution": "The crystal's structure or ground state is in some doubt; see the notes after the results.", "structure": {"cell": {"a": 2.979, "c": 4.249}, "sites": [["Mg", "1a", 0, 0, 0], ["Al", "1d", 0.5, 0.5, 0.5]], "relaxed_in": "r²SCAN", "starting_structure": "a calculated one from the Materials Project"}, "values": {"plasma_frequency_eV": 9.49, "rms_fermi_velocity_1e5_m_per_s": 13.2, "resistivity_times_mean_free_path_1e-16_ohm_m2": 7.45, "lowest_plasma_frequency_eV": 8.88, "highest_plasma_frequency_eV": 9.78, "resistivity_times_mean_free_path_along_best_axis_1e-16_ohm_m2": 7.09, "resistivity_times_mean_free_path_along_worst_axis_1e-16_ohm_m2": 8.28}, "ground_state": {"method": "r²SCAN", "program": "our DFT code", "energy_above_hull_meV_per_atom": 24, "magnetic_order": "none"}, "notes_on_the_results": {"notes": ["The plasma frequency is 9.78 eV in the ab plane and 8.88 along c, with a root mean square of 9.49. On their own k-mesh, these sums have 0.37 states per eV and atom at the Fermi level.", "The resistivity times λ is 7.09 × 10⁻¹⁶ Ω m² in the ab plane and 8.28 along c, with a harmonic mean of 7.45.", "The remaining notes are on the crystal's structure and ground state.", "Only estimates put some other structures of this formula higher, so one may still be lower. They rest on stored DFT results in VASP's r²SCAN, shifted by a fit to the scale of our DFT code's r²SCAN. Only the shift depends on structures that a learned potential relaxed."]}, "run_times": {"this_property": ["Our DFT code, r²SCAN single point with band energies, 3 runs (2 atoms, 1,210 k-points): from 6 s (bands at 189 k-points) to 6 s (bands at 320 k-points) on 4 vCPUs (AMD EPYC), summing to 18 s.", "BoltzTraP2, band interpolation and Boltzmann transport, 2 runs (2 atoms, 3 bands): 8 s (468 irreducible k-points) and 9 s (189 irreducible k-points) on 4 vCPUs (AMD EPYC).", "Together these used 2.3 vCPU-minutes."]}}